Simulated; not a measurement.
{"formula": "Na2NiSi4O10", "space_group": "P-1", "property": "band gap and magnetic moments under pressure", "method": {"name": "r²SCAN+U (U = 2.4 eV on Ni), from cells of slightly less and more volume with the shape and atoms relaxed, at 0 K", "program": "dft", "known_error": "In our tests of r²SCAN on nine mostly stiff crystals without moments, the gap's dE/d ln V was on average 1.0 eV from the measured one and its dE/dP 7 meV per GPa, though a soft crystal's error per GPa can be many times that, and those tests say nothing of a magnet's slopes."}, "notes": ["The remaining notes are on the crystal's structure and ground state.", "In our tests on oxides of divalent Mn or Ni, the gap in r²SCAN with a U was mostly too narrow, by up to 1.8 eV.", "r²SCAN+U can choose the wrong magnetic order, or give one to a crystal that really has none."], "caution": "Some of these results are doubtful; see the notes after them.", "structure": {"cell": {"a": 6.95, "b": 7.613, "c": 9.761, "alpha": 101.11, "beta": 103.01, "gamma": 115.61}, "sites": [["Na", "2i", 0.1608, 0.256, 0.4778], ["Na", "2i", 0.2422, 0.7757, 0.9206], ["Ni", "2i", 0.2459, 0.1863, 0.0765], ["Si", "2i", 0.1056, 0.8593, 0.2397], ["Si", "2i", 0.2592, 0.5584, 0.3035], ["Si", "2i", 0.3111, 0.1195, 0.7491], ["Si", "2i", 0.4104, 0.7882, 0.6396], ["O", "2i", 0.0672, 0.8917, 0.081], ["O", "2i", 0.0772, 0.1286, 0.6838], ["O", "2i", 0.0886, 0.6358, 0.2267], ["O", "2i", 0.1533, 0.3183, 0.2292], ["O", "2i", 0.2483, 0.8946, 0.6386], ["O", "2i", 0.2881, 0.5999, 0.4807], ["O", "2i", 0.3483, 0.04, 0.3655], ["O", "2i", 0.3835, 0.1387, 0.9188], ["O", "2i", 0.4441, 0.7124, 0.7775], ["O", "2i", 0.4903, 0.2986, 0.702]], "relaxed_in": "r²SCAN+U (U = 2.4 eV on Ni)", "starting_structure": "a calculated one from the Materials Project"}, "values": {"gap_slope_with_pressure_meV_per_GPa": -35.1, "gap_slope_with_log_volume_eV": 1.75, "least_direct_gap_slope_with_log_volume_eV": 0.14, "log_moment_slope_with_log_volume": -0.02, "hydrostatic_bulk_modulus_GPa": 49.7}, "ground_state": {"method": "r²SCAN+U", "program": "dft", "energy_above_hull_meV_per_atom": 7, "band_gap_eV": 3.68, "magnetic_order": "ferromagnetic", "kind_of_order_is_decided_in_this_method": false}, "notes_on_the_results": {"notes": ["With 2% less and more volume (steps of 0.02 in ln V), and the shape and atoms relaxed, in the same magnetic order, the pressure changes by +1.05 and −0.94 GPa, which is a bulk modulus of 49.7 GPa. Each 1% of volume changes a by 0.15%, b by 0.53% and c by 0.08%, and the angles too.", "The r²SCAN+U gap changes by −35 meV when squeezed and by +35 meV when stretched, so dE/d ln V is 1.75 eV and dE/dP is −35.1 meV per GPa.", "The least direct gap changes by −4 meV when squeezed and by +2 meV when stretched, so its dE/d ln V is 0.14 eV and its dE/dP is −2.8 meV per GPa.", "The integral of the spin density's size, which is 0.12 μB per atom, changes by +0.03% when squeezed and by −0.03% when stretched, so d ln m/d ln V is −0.02. The net moment doesn't change.", "A slope of under 1 eV in the volume is within the method's error, so even its sign is unsure.", "The remaining notes are on the crystal's structure and ground state.", "The magnetic order is undecided, since the lowest states are too close to rank with confidence.", "The gap depends on the order: in r²SCAN+U and on the same k-points, another state, with opposed spins and no net moment, has a gap that is 0.07 eV wider."]}, "run_times": {"this_property": ["r²SCAN+U relaxation in a fixed cell, 11 runs (34 atoms, 100 k-points, spin-polarised): from 90 s (3 steps) to 3.1 min (6 steps) on 16 vCPUs, summing to 25 min.", "r²SCAN+U single point with band energies, 3 runs (34 atoms, 100 k-points, bands at 77 k-points, spin-polarised): 70 to 80 s each on 16 vCPUs (AMD EPYC), summing to 3.7 min.", "Together these used 7.6 vCPU-hours."]}}